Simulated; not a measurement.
{"series": "The ions of RuMe₄₋ₙFₙ, in the gas", "what_changes": "the number of Me ligands that F replaces, n", "about": "These values are gathered from the members' own records, and the series may have further members that aren't given here. A pair of members is compared in the methods that have both. The methods disagree on it if two put it in opposite orders, each by more than any stated margin, and it's otherwise too close to tell if one is within that margin. Signs are counted likewise. A percentage is null where the mean size is within the margin. Agreement between methods doesn't show that they're right.", "quantities": [{"quantity": "the vertical ionisation energy, in eV", "methods_and_checks": ["Single points in PySCF, in a triple-zeta basis with diffuse functions (quadruple zeta for CCSD(T)), on ωB97X-D3(BJ) structures, with a shared spin–orbit shift and, unless the value is vertical, zero-point energy. A member may never have been made. The check that follows covers only the members that are marked as within it. On 24 measured vertical ionisation energies of transition metals' compounds (d⁰ and d¹⁰ halides and oxides, metallocenes and two carbonyls), ωB97M-V is off by a mean of 0.22 eV (2.3%), which passes the limit of 5% that was set beforehand, as do its trends."], "members": [{"member": "RuMe4", "ωB97M-V": 7.57, "PBE0-D3(BJ)": 7.37, "r²SCAN-D4": 7.25, "B2GP-PLYP-D3(BJ)": 7.46, "CCSD(T)": 7.55}, {"member": "RuMeF3", "note": "The singlet of RuMeF3 lies too close to its triplet to be sure of its spin.", "ωB97M-V": 10.31, "PBE0-D3(BJ)": 10.06, "r²SCAN-D4": 9.65, "B2GP-PLYP-D3(BJ)": 10.12, "CCSD(T)": 10.16}, {"member": "RuF4", "note": "CCSD(T) is unsure, since its triples move it by 1.17 eV for this value.", "ωB97M-V": 12.79, "PBE0-D3(BJ)": 12.56, "r²SCAN-D4": 11.94, "B2GP-PLYP-D3(BJ)": 12.2, "CCSD(T)": 12.56}], "agreement": {"margin": 0.05, "all methods": {"on_each_member's_sign": {"agree": 3, "disagree": 0}, "on_each_pair's_order": {"agree": 3, "disagree": 0}}, "PBE0-D3(BJ) against ωB97M-V": {"on_each_member's_sign": {"agree": 3, "disagree": 0}, "on_each_pair's_order": {"agree": 3, "disagree": 0}, "mean_difference": -0.227, "mean_absolute_difference_as_percent_of_the_mean_size": 2.2, "mean_absolute_difference_in_changes_between_members_as_percent_of_their_mean_size": 1.0}, "r²SCAN-D4 against ωB97M-V": {"on_each_member's_sign": {"agree": 3, "disagree": 0}, "on_each_pair's_order": {"agree": 3, "disagree": 0}, "mean_difference": -0.61, "mean_absolute_difference_as_percent_of_the_mean_size": 6.0, "mean_absolute_difference_in_changes_between_members_as_percent_of_their_mean_size": 10.2}, "B2GP-PLYP-D3(BJ) against ωB97M-V": {"on_each_member's_sign": {"agree": 3, "disagree": 0}, "on_each_pair's_order": {"agree": 3, "disagree": 0}, "mean_difference": -0.297, "mean_absolute_difference_as_percent_of_the_mean_size": 2.9, "mean_absolute_difference_in_changes_between_members_as_percent_of_their_mean_size": 9.2}, "CCSD(T) against ωB97M-V": {"on_each_member's_sign": {"agree": 3, "disagree": 0}, "on_each_pair's_order": {"agree": 3, "disagree": 0}, "mean_difference": -0.133, "mean_absolute_difference_as_percent_of_the_mean_size": 1.3, "mean_absolute_difference_in_changes_between_members_as_percent_of_their_mean_size": 4.0}}}, {"quantity": "the adiabatic ionisation energy, in eV", "methods_and_checks": ["Single points in PySCF, in a triple-zeta basis with diffuse functions (quadruple zeta for CCSD(T)), on ωB97X-D3(BJ) structures, with a shared spin–orbit shift and, unless the value is vertical, zero-point energy. A member may never have been made. Each ion has the lowest form that any start reached. Other isomers weren't searched for, and may lie lower. The check that follows covers only the members that are marked as within it. On 23 measured adiabatic ionisation energies of transition metals' compounds (small oxides, carbonyls, Cp compounds and three monofluorides), ωB97M-V is off by a mean of 0.22 eV (2.9%), which passes the limit of 5% that was set beforehand, as do its trends."], "members": [{"member": "RuMe4", "ωB97M-V": 7.48, "PBE0-D3(BJ)": 7.28, "r²SCAN-D4": 7.17, "B2GP-PLYP-D3(BJ)": 7.37, "CCSD(T)": 7.46}, {"member": "RuMeF3", "note": "RuMeF3⁺ has 1 stretched or broken Ru–C bond (3.20 Å) and 1 new C–F contact at a bonding distance (1.48 Å). So this value isn't comparable with an intact ion's. The methods disagree on the spin of RuMeF3⁺: the quartet is lower in PBE0-D3(BJ) and r²SCAN-D4, by up to 0.61 eV. The relaxed RuMeF3⁺ is taken as the doublet in every method. In r²SCAN-D4 the adiabatic ionisation energy is above the vertical one, by up to 0.49 eV in electronic energy, which a method's own lowest structures and states couldn't give. These are single points on ωB97X-D3(BJ)'s, so at least one of the two values is poor there. Its own record has more doubts.", "ωB97M-V": 9.72, "PBE0-D3(BJ)": 9.93, "r²SCAN-D4": 10.19, "B2GP-PLYP-D3(BJ)": 10.0, "CCSD(T)": 9.98}, {"member": "RuF4", "note": "The methods disagree on the spin of RuF4⁺: the quartet is lower in r²SCAN-D4, by up to 0.04 eV. The relaxed RuF4⁺ is taken as the doublet in every method.", "ωB97M-V": 11.58, "PBE0-D3(BJ)": 11.61, "r²SCAN-D4": 11.4, "B2GP-PLYP-D3(BJ)": 11.53, "CCSD(T)": 11.76}], "agreement": {"margin": 0.05, "all methods": {"on_each_member's_sign": {"agree": 3, "disagree": 0}, "on_each_pair's_order": {"agree": 3, "disagree": 0}}, "PBE0-D3(BJ) against ωB97M-V": {"on_each_member's_sign": {"agree": 3, "disagree": 0}, "on_each_pair's_order": {"agree": 3, "disagree": 0}, "mean_difference": 0.0133, "mean_absolute_difference_as_percent_of_the_mean_size": 1.5, "mean_absolute_difference_in_changes_between_members_as_percent_of_their_mean_size": 10.0}, "r²SCAN-D4 against ωB97M-V": {"on_each_member's_sign": {"agree": 3, "disagree": 0}, "on_each_pair's_order": {"agree": 3, "disagree": 0}, "mean_difference": -0.00667, "mean_absolute_difference_as_percent_of_the_mean_size": 3.3, "mean_absolute_difference_in_changes_between_members_as_percent_of_their_mean_size": 19.0}, "B2GP-PLYP-D3(BJ) against ωB97M-V": {"on_each_member's_sign": {"agree": 3, "disagree": 0}, "on_each_pair's_order": {"agree": 3, "disagree": 0}, "mean_difference": 0.04, "mean_absolute_difference_as_percent_of_the_mean_size": 1.5, "mean_absolute_difference_in_changes_between_members_as_percent_of_their_mean_size": 9.5}, "CCSD(T) against ωB97M-V": {"on_each_member's_sign": {"agree": 3, "disagree": 0}, "on_each_pair's_order": {"agree": 3, "disagree": 0}, "mean_difference": 0.14, "mean_absolute_difference_as_percent_of_the_mean_size": 1.6, "mean_absolute_difference_in_changes_between_members_as_percent_of_their_mean_size": 6.8}}}, {"quantity": "the adiabatic electron affinity, in eV", "methods_and_checks": ["Single points in PySCF, in a triple-zeta basis with diffuse functions (quadruple zeta for CCSD(T)), on ωB97X-D3(BJ) structures, with a shared spin–orbit shift and, unless the value is vertical, zero-point energy. A member may never have been made. Each ion has the lowest form that any start reached. Other isomers weren't searched for, and may lie lower. The check that follows covers only the members that are marked as within it. On 36 measured adiabatic electron affinities of transition metals' compounds (mostly oxides and carbonyls, with only two halides), ωB97M-V is off by a mean of 0.20 eV (9.8%), which passes the limit of 12% that was set beforehand, as do its trends."], "members": [{"member": "RuMe4", "ωB97M-V": 0.43, "PBE0-D3(BJ)": 0.24, "r²SCAN-D4": 0.14, "B2GP-PLYP-D3(BJ)": 0.15, "CCSD(T)": 0.37}, {"member": "RuMeF3", "note": "The singlet of RuMeF3 lies too close to its triplet to be sure of its spin.", "ωB97M-V": 3.17, "PBE0-D3(BJ)": 3.03, "r²SCAN-D4": 2.96, "B2GP-PLYP-D3(BJ)": 3.16, "CCSD(T)": 3.25}, {"member": "RuF4", "ωB97M-V": 4.58, "PBE0-D3(BJ)": 4.25, "r²SCAN-D4": 4.03, "B2GP-PLYP-D3(BJ)": 4.43, "CCSD(T)": 4.5}], "agreement": {"margin": 0.05, "all methods": {"on_each_member's_sign": {"agree": 3, "disagree": 0}, "on_each_pair's_order": {"agree": 3, "disagree": 0}}, "PBE0-D3(BJ) against ωB97M-V": {"on_each_member's_sign": {"agree": 3, "disagree": 0}, "on_each_pair's_order": {"agree": 3, "disagree": 0}, "mean_difference": -0.22, "mean_absolute_difference_as_percent_of_the_mean_size": 8.1, "mean_absolute_difference_in_changes_between_members_as_percent_of_their_mean_size": 4.6}, "r²SCAN-D4 against ωB97M-V": {"on_each_member's_sign": {"agree": 3, "disagree": 0}, "on_each_pair's_order": {"agree": 3, "disagree": 0}, "mean_difference": -0.35, "mean_absolute_difference_as_percent_of_the_mean_size": 12.8, "mean_absolute_difference_in_changes_between_members_as_percent_of_their_mean_size": 8.2}, "B2GP-PLYP-D3(BJ) against ωB97M-V": {"on_each_member's_sign": {"agree": 3, "disagree": 0}, "on_each_pair's_order": {"agree": 3, "disagree": 0}, "mean_difference": -0.147, "mean_absolute_difference_as_percent_of_the_mean_size": 5.4, "mean_absolute_difference_in_changes_between_members_as_percent_of_their_mean_size": 6.5}, "CCSD(T) against ωB97M-V": {"on_each_member's_sign": {"agree": 3, "disagree": 0}, "on_each_pair's_order": {"agree": 3, "disagree": 0}, "mean_difference": -0.02, "mean_absolute_difference_as_percent_of_the_mean_size": 2.7, "mean_absolute_difference_in_changes_between_members_as_percent_of_their_mean_size": 3.9}}}, {"quantity": "the peak of the total cross section for ionisation by electrons, in Å²", "methods_and_checks": ["The binary-encounter-Bethe (BEB) model, on PySCF's Hartree–Fock orbitals with its threshold moved to DFT's ionisation energy, or on G₀W₀'s levels from ωB97X-D3(BJ). Both have core potentials beyond Ne. On 1 measured peak cross section of a transition metal's compound, BEB on Hartree–Fock's levels is off by 0.30 Å² (2.0%), but that is too few to judge."], "members": [{"member": "RuMe4", "BEB on Hartree–Fock's levels": 18.9, "BEB on G₀W₀'s levels": 21.1}, {"member": "RuMeF3", "note": "The singlet of RuMeF3 lies too close to its triplet to be sure of its spin.", "BEB on Hartree–Fock's levels": 9.37, "BEB on G₀W₀'s levels": 11.8}, {"member": "RuF4", "BEB on Hartree–Fock's levels": 7.64, "BEB on G₀W₀'s levels": 9.33}], "agreement": {"BEB on G₀W₀'s levels against BEB on Hartree–Fock's levels": {"on_each_member's_sign": {"agree": 3, "disagree": 0}, "on_each_pair's_order": {"agree": 3, "disagree": 0}, "mean_difference": 2.11, "mean_absolute_difference_as_percent_of_the_mean_size": 17.6, "mean_absolute_difference_in_changes_between_members_as_percent_of_their_mean_size": 6.6}}}, {"quantity": "the mean static electronic polarisability, in Å³", "methods_and_checks": ["ωB97M-V without its VV10 term, in PySCF, with all electrons in x2c-TZVPPall and diffuse functions. The polarisability is the electronic part alone, from the dipole in small static fields. The check that follows covers only the members that are marked as within it. On 16 measured polarisabilities (of hydrides, halides, three metallocenes and OsO4), ωB97M-V is off by a mean of 0.31 Å³ (3.6%), which passes the limit of 6% that was set beforehand, as do its trends."], "members": [{"member": "RuMe4", "ωB97M-V": 14.9}, {"member": "RuMeF3", "note": "The singlet of RuMeF3 lies too close to its triplet to be sure of its spin.", "ωB97M-V": 7.79}, {"member": "RuF4", "ωB97M-V": 6.09}]}]}